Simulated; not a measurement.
{"formula": "Ca2ZnAl7", "space_group": "P4mm", "property": "orbital make-up of the electronic states", "method": {"name": "r²SCAN, with Löwdin's projections of the states", "program": "our DFT code", "known_error": "In our tests on 61 crystals, our DFT code and VASP agreed within 0.05 eV on a centre and 1 point on a share nine times in ten, but another choice of orbitals often changes a share by 10 to 60% of itself, and typically moves a centre by 0.1 eV, or by 0.3 for an early metal's d and 0.7 for a metal's p."}, "notes": ["Our DFT code projects the states on free atoms' orbitals, made orthogonal by Löwdin's method, and our own script averages over energy, so counts and shares are approximate.", "A shell's centre is the mean energy of the middle 80% of its filled states, over all its element's atoms, and its marks are the means around their 10% and 90% points. Its count includes its share of the bonds, so a formally empty shell has one too.", "In our tests against measurement (in arXiv:1505.05245 and arXiv:2007.11150), r²SCAN put the d states of Zn and Cd 1.6 to 3.2 eV too high.", "Energies are from the Fermi level, and states are counted down to −17 eV. A shell may have gaps between its marks, so its centre is a mean and needn't be a level. Weight in a distant band can pull a mark far out, and the centre too.", "Densities of states are of both spins, and are converged to about 5%, except beside narrow peaks and in dips. Those at the Fermi level are averaged over about 0.1 eV, so beside a steep edge they take in its tail.", "The rest of the states lies in shells that aren't named, such as most elements' outer s, or in no orbital, as between the atoms. Most metals' empty p shells aren't projected on, so their neighbours' counts and shares take in part of that weight.", "The empty d shell of Ca is projected on for the shares, and not for the counts.", "The d shell of Ca is wide enough to take in part of the neighbours' states, so its weight at the Fermi level can be too high."], "caution": "The crystal's structure or ground state is in some doubt; see the notes after the results.", "values": {"filled_shells": {"Zn 3d": {"electrons_per_atom": 9.9, "centre_eV": -7.96, "lower_mark_eV": -8.1, "upper_mark_eV": -7.7}, "Al 3p": {"electrons_per_atom": 2.5, "centre_eV": -3.37, "lower_mark_eV": -7.4, "upper_mark_eV": -1.0}}, "states_at_the_fermi_level_per_eV_per_atom": 0.23, "mean_states_per_eV_per_atom_in_ranges_from_the_fermi_level": {"−1.5 to 0 eV": 0.29, "−0.3 to 0 eV": 0.18, "0 to 0.3 eV": 0.27, "0 to 1.5 eV": 0.43}, "shares_at_the_fermi_level_percent": {"Al 3p": 54, "Ca 3d": 18, "the rest": 28}, "states_at_the_fermi_level_per_eV_per_atom_of_its_element": {"Ca 3d": 0.2, "Zn 3d": 0.007, "Al 3p": 0.18}}, "structure": {"cell": {"a": 4.24, "c": 11.29}, "sites": [["Ca", "1a", 0, 0, 0], ["Ca", "1b", 0.5, 0.5, 0.4953], ["Zn", "1a", 0, 0, 0.3857], ["Al", "1a", 0, 0, 0.6037], ["Al", "1b", 0.5, 0.5, 0.1126], ["Al", "1b", 0.5, 0.5, 0.8865], ["Al", "2c", 0.5, 0, 0.255], ["Al", "2c", 0.5, 0, 0.7459]], "relaxed_in": "r²SCAN", "starting_structure": "a guess, made by putting other elements into another crystal's structure, and relaxing or resizing it with learned potentials"}, "ground_state": {"method": "r²SCAN", "program": "our DFT code", "energy_above_hull_meV_per_atom": 0, "magnetic_order": "none"}, "notes_on_the_results": {"notes": ["Within 1.5 eV of the Fermi level the density of states, per eV and atom and averaged over about 0.1 eV, is highest (0.61) at +1.45 eV. Within 1.5 eV of the Fermi level it is lowest (0.17) at −0.25 eV.", "The remaining notes are on the crystal's structure and ground state.", "Learned potentials relaxed some other structures of this formula and put them higher, and DFT didn't calculate them, so one may still be lower."]}, "run_times": {"this_property": ["Our DFT code, r²SCAN single point with density of states, 2 runs (10 atoms, 324 k-points, 1,536-point k-mesh for the density of states): 18 s each on 16 vCPUs (AMD EPYC).", "Of these, the runs added for the analysis of the shells (methods run: r²SCAN) used 4.8 vCPU-minutes.", "Of these, the runs added for the analysis of the Fermi level (methods run: r²SCAN) used 4.8 vCPU-minutes.", "A calculation may also rest on runs that weren't added for it."]}}